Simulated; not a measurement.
{"formula": "Sr6InCr(BO3)6", "space_group": "R-3", "property": "band gap and magnetic moments under pressure", "method": {"name": "r²SCAN+U (U = 1 eV on Cr), from cells of slightly less and more volume with the shape and atoms relaxed, at 0 K", "program": "dft", "known_error": "In our tests of r²SCAN on nine mostly stiff crystals without moments, the gap's dE/d ln V was on average 1.0 eV from the measured one and its dE/dP 7 meV per GPa, though a soft crystal's error per GPa can be many times that, and those tests say nothing of a magnet's slopes."}, "notes": ["The remaining notes are on the crystal's structure and ground state.", "In our tests on oxides, the gap in r²SCAN with a U missed measured ones by 0.5 eV on average, and was about as often too wide as too narrow.", "r²SCAN+U can choose the wrong magnetic order, or give one to a crystal that really has none."], "caution": "The crystal's structure or ground state is in some doubt; see the notes after the results.", "values": {"gap_slope_with_pressure_meV_per_GPa": 14.4, "gap_slope_with_log_volume_eV": -1.37, "least_direct_gap_slope_with_log_volume_eV": -1.31, "log_moment_slope_with_log_volume": 0.07, "hydrostatic_bulk_modulus_GPa": 95.1}, "structure": {"cell": {"a": 12.094, "c": 9.094}, "sites": [["Sr", "18f", 0.0408, 0.472, 0.3051], ["In", "3a", 0, 0, 0], ["Cr", "3b", 0, 0, 0.5], ["B", "18f", 0.0562, 0.1893, 0.2378], ["O", "18f", 0.0092, 0.2638, 0.1877], ["O", "18f", 0.0287, 0.8738, 0.1464], ["O", "18f", 0.0453, 0.1575, 0.3855]], "relaxed_in": "r²SCAN+U (U = 1 eV on Cr)", "starting_structure": "a calculated one from the Materials Cloud three-dimensional crystals database, as copied in the data set Massive Atomic Diversity"}, "ground_state": {"method": "r²SCAN+U", "program": "dft", "energy_above_hull_meV_per_atom": 0, "band_gap_eV": 3.89, "magnetic_order": "ferromagnetic", "kind_of_order_is_decided_in_this_method": false}, "notes_on_the_results": {"notes": ["With 2% less and more volume (steps of 0.02 in ln V), and the shape and atoms relaxed, in the same magnetic order, the pressure changes by +1.99 and −1.81 GPa, which is a bulk modulus of 95.1 GPa. Each 1% of volume changes a by 0.41% and c by 0.19%.", "The r²SCAN+U gap changes by +26 meV when squeezed and by −28 meV when stretched, so dE/d ln V is −1.37 eV and dE/dP is 14.4 meV per GPa.", "The least direct gap changes by +25 meV when squeezed and by −27 meV when stretched, so its dE/d ln V is −1.31 eV and its dE/dP is 13.8 meV per GPa.", "The integral of the spin density's size, which is 0.10 μB per atom, changes by −0.13% when squeezed and by +0.14% when stretched, so d ln m/d ln V is 0.07. The net moment doesn't change.", "The remaining notes are on the crystal's structure and ground state.", "The magnetic order is undecided, since the lowest states are too close to rank with confidence. The spins lie 7.6 Å or more apart and hardly couple, so they would be paramagnetic at all but the lowest temperatures."]}, "run_times": {"this_property": ["r²SCAN+U relaxation in a fixed cell, 5 runs (32 atoms, 100 k-points, spin-polarised): from 50 s (1 step) to 2.7 min (7 steps) on 16 vCPUs (AMD EPYC), summing to 9.3 min.", "r²SCAN+U single point with band energies, 3 runs (32 atoms, 100 k-points, bands at 15 k-points, spin-polarised): 25 to 30 s each on 16 vCPUs (AMD EPYC), summing to 84 s.", "Together these used 2.8 vCPU-hours."]}}